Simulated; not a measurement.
{"formula": "Ag3PS3", "space_group": "C2/c", "property": "spin–orbit splittings at the band edges", "method": {"name": "r²SCAN with spin–orbit coupling", "program": "dft", "known_error": "In our tests on 11 semiconductors with no atom heavier than tellurium, r²SCAN's split-off energies were typically 5% under the measured ones (in Carrier and Wei, arXiv:cond-mat/0403409), while its gaps are usually too narrow, and its spin splittings have had only one test against measurement (Sakano et al., arXiv:1205.3005)."}, "notes": ["The bands, and so the gap, were made self-consistent with spin–orbit coupling, with no atom moved.", "The crystal has an inversion, which with time reversal keeps every level twofold, so no band's spins are split.", "Coordinates of k are in the reciprocal axes of the conventional cell.", "The remaining notes are on the crystal's structure and ground state.", "r²SCAN puts Cu's and Ag's filled d levels too high, so such a compound's gap is typically 0.6 to 1.1 eV too narrow, and can close."], "caution": "The crystal's structure or ground state is in some doubt; see the notes after the results.", "values": {"r²SCAN_gap_without_the_coupling_eV": 1.83, "r²SCAN_gap_with_the_coupling_eV": 1.83, "valence_top_at": "zone-boundary point k = (0.5, 0.5, −0.5)", "conduction_bottom_at": "Γ", "valence_spin_splitting_meV": 0, "valence_spin_splitting_coefficient_α_eV_Å": 0, "conduction_spin_splitting_meV": 0, "conduction_spin_splitting_coefficient_α_eV_Å": 0}, "structure": {"cell": {"a": 12.092, "b": 6.002, "c": 17.378, "beta": 109.82}, "sites": [["Ag", "8f", 0.0379, 0.0801, 0.4336], ["Ag", "8f", 0.1181, 0.4177, 0.9329], ["Ag", "8f", 0.1685, -0.004, 0.2124], ["P", "8f", 0.1765, 0.4951, 0.5791], ["S", "8f", 0.0815, 0.418, 0.1556], ["S", "8f", 0.1522, 0.0898, 0.8478], ["S", "8f", 0.1806, 0.14, 0.5807]], "relaxed_in": "r²SCAN", "starting_structure": "a guess, made by putting other elements into another crystal's structure, and relaxing or resizing it with learned potentials"}, "ground_state": {"method": "r²SCAN", "program": "dft", "energy_above_hull_meV_per_atom": 31, "magnetic_order": "none"}, "notes_on_the_results": {"notes": ["Without the coupling, neither edge is a threefold level that lies clear of the other bands, so no split-off energy is given.", "The remaining notes are on the crystal's structure and ground state.", "Learned potentials relaxed some other structures of this formula and put them higher, and DFT didn't calculate them, so one may still be lower."]}, "run_times": {"this_property": ["r²SCAN+SOC single point with band energies (28 atoms, 15 k-points, with a search for the band edges over many further k-points): 34 s on 16 vCPUs (AMD EPYC)."]}}